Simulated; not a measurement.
{"formula": "YPt2Sn", "space_group": "P6_3/mmc", "property": "surface energy and work function", "of": {"face": "(0 0 0 1)", "terminations": ["half a plane of Pt, with Sn at 0.80 Å beneath it as cut", "half a plane of Pt, with Y at 1.47 Å beneath it as cut"]}, "method": {"name": "r²SCAN on a slab", "program": "dft", "known_error": "In our r²SCAN tests, work functions were 0.2 eV too low on average and up to 0.7 (37 faces of 16 crystals), and five elements' mean surface energies within 21% of measurement; compounds' are untested."}, "notes": ["The surface stress is rough: in our test on one face of a metal, it went from 0.8 to 1.9 N/m with the mesh and the thickness.", "The cut leaves half of one plane on each side, and a face that ends in a whole plane can have very different values.", "The cut breaks 16.9 Y–Pt (3.00 to 3.08 Å), 16.9 Y–Sn (3.46 Å), 11.3 Pt–Pt (2.94 to 3.07 Å) and 8.5 Pt–Sn (2.73 Å) bonds per nm², for the two new faces together.", "The slab's two sides differ, so its energy and stress are their means, and any pair of numbers is in the order of the terminations.", "The slab is bare and stoichiometric. A learned potential (PET-OMat) chose its cut and starting positions, from which r²SCAN relaxed it, with its middle held. A reconstruction may have been missed, and no other thickness was tried.", "The values leave out spin–orbit coupling."], "caution": "The crystal's structure or ground state is in some doubt; see the notes after the results.", "values": {"mean_surface_energy_J_per_m2": 1.38, "work_function_eV": [4.49, 3.55], "mean_tensile_surface_stress_averaged_over_directions_N_per_m": 1.2, "outer_atoms_move_out_from_slab_middle_A": [{"Pt": -0.39}, {"Pt": -0.27}]}, "structure": {"cell": {"a": 4.526, "c": 9.097}, "sites": [["Y", "2c", "1/3", "2/3", 0.25], ["Pt", "4f", "1/3", "2/3", 0.5882], ["Sn", "2a", 0, 0, 0]], "relaxed_in": "r²SCAN", "starting_structure": "a calculated one from the Materials Project", "slab": {"atoms": 32, "thickness_A": 18.2, "surface_cell": {"a": 4.53, "b": 7.84, "gamma": 90.0}}}, "ground_state": {"method": "r²SCAN", "program": "dft", "energy_above_hull_meV_per_atom": 0, "magnetic_order": "none"}, "notes_on_the_results": {"notes": ["Another cut of this face gives 1.43 J/m², as the mean of its two sides.", "The remaining notes are on the crystal's structure and ground state.", "Learned potentials relaxed some other structures of this formula and put them higher, and DFT didn't calculate them, so one may still be lower."]}, "run_times": {"this_property": ["The learned potential PET-OMat, first guess at the structure, which DFT may not use (8 atoms): 11 s on 4 vCPUs (AMD EPYC).", "The learned potential PET-OMat, screening and relaxations of candidate slabs, 4 runs (at most 112 atoms): from 29 s (1 face) to 3.9 min (13 faces) on 16 vCPUs (AMD EPYC), summing to 6.0 min.", "r²SCAN relaxation in a fixed cell, 5 runs (cell with vacuum): from 18 s (16 atoms, 64 k-points, 5 steps) to 2.3 min (32 atoms, 40 k-points, 6 steps) on 16 vCPUs (AMD EPYC), summing to 5.3 min.", "r²SCAN single point, 6 runs: from 24 s (16 atoms, 144 k-points, cell with vacuum) to 73 s (32 atoms, 84 k-points, cell with vacuum) on 16 vCPUs (AMD EPYC), summing to 4.7 min.", "r²SCAN single point, 3 runs (8 atoms): from 17 s (1,152 k-points) to 57 s (1,224 k-points) on 4 vCPUs (AMD EPYC), summing to 2.2 min.", "Together these used 4.4 vCPU-hours.", "These runs were for 5 cuts of its faces together."]}}